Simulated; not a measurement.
{"formula": "K2Th2S5", "space_group": "Cmce", "property": "band gap", "method": {"name": "HSE06, without phonons or spin–orbit coupling, but for the values that name the coupling", "program": "dft", "known_error": "In our tests on 150 semiconductors to which it gave 1 to 4 eV, HSE06 missed the measured gap by 0.3 eV on average, and was up to about 1 eV too narrow in ionic ones."}, "notes": ["The change that spin–orbit coupling makes to the gap is from HSE06 made self-consistent with it.", "In our tests on 16 gaps under 4 eV, HSE06 with the coupling was 0.2 eV narrower than measured on average, and it can be 1 eV narrower in an ionic crystal.", "Coordinates of k are in the reciprocal axes of the conventional cell."], "values": {"band_gap_eV": 2.0, "gap_type": "direct", "valence_top_at": "zone-boundary point k = (1, 0, 0)", "conduction_bottom_at": "zone-boundary point k = (1, 0, 0)", "least_direct_gap_eV": 2.0, "band_gap_with_spin_orbit_eV": 1.86, "least_direct_gap_with_spin_orbit_eV": 1.86}, "structure": {"cell": {"a": 15.236, "b": 7.846, "c": 7.852}, "sites": [["K", "8d", 0.2062, 0, 0], ["Th", "8f", 0, 0.1643, 0.3357], ["S", "4a", 0, 0, 0], ["S", "16g", 0.1155, 0.1452, 0.6449]], "relaxed_in": "r²SCAN+rVV10", "starting_structure": "a calculated one from the Alexandria database"}, "ground_state": {"method": "r²SCAN+rVV10", "program": "dft", "energy_above_hull_meV_per_atom": 22, "band_gap_eV": 1.54, "band_gap_with_spin_orbit_eV": 1.43, "magnetic_order": "none"}, "notes_on_the_results": {"notes": ["The valence bands are as high at Γ, to within 0.01 eV."]}, "run_times": {"this_property": ["HSE06 single point with band energies, 2 runs (18 atoms, 3×3×3 k-mesh): 20 s (bands at 1 k-point) and 45 s (bands at 5 k-points) on 16 vCPUs.", "HSE06+SOC single point with band energies (18 atoms, 3×3×3 k-mesh, bands at 1 k-point): 3.4 min on 32 vCPUs (Intel Xeon).", "Together these used 2.1 vCPU-hours."]}}